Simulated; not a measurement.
{"formula": "Y4Au9Al13", "space_group": "P-6m2", "property": "Mössbauer parameters", "of": {"nucleus": "197Au"}, "method": {"name": "r²SCAN", "program": "dft", "known_error": "Those of linear gold(I) were 11 to 38% too small, and those of square-planar gold(III) up to 1.9 mm/s off, most of all where the measured one is near zero."}, "notes": ["Spin–orbit coupling is left out, which can move the gradients at and beside Au. In our tests it moved some heavy elements' by next to nothing, and Bi's in Bi₂Se₃ by over half.", "Where the asymmetry is near 1, the signs and Vzz's axis say little.", "The line was fitted to shifts from −1.47 to +2.45 mm/s, so one outside that range may be further off."], "caution": "Some of these results are doubtful; see the notes after them.", "structure": {"cell": {"a": 11.652, "c": 4.122}, "sites": [["Y", "1a", 0, 0, 0], ["Y", "3k", 0.4616, 0.5384, 0.5], ["Au", "3j", 0.2113, 0.7887, 0], ["Au", "3j", 0.5788, 0.4212, 0], ["Au", "3k", 0.88, 0.12, 0.5], ["Al", "1c", "1/3", "2/3", 0], ["Al", "3k", 0.1347, 0.8653, 0.5], ["Al", "3k", 0.7514, 0.2486, 0.5], ["Al", "6l", 0.322, 0.0398, 0]], "relaxed_in": "r²SCAN", "starting_structure": "a guess, made by putting other elements into another crystal's structure, and relaxing or resizing it with learned potentials"}, "values": {"sites": {"Au1": {"isomer_shift_mm_per_s": null, "quadrupole_splitting_mm_per_s": -0.46}, "Au2": {"isomer_shift_mm_per_s": null, "quadrupole_splitting_mm_per_s": 0.76, "Vzz_1e21_V_per_m2": 6.75, "asymmetry": 0.63, "Vzz_axis": "at right angles to c"}, "Au3": {"isomer_shift_mm_per_s": null, "quadrupole_splitting_mm_per_s": -0.74, "Vzz_1e21_V_per_m2": -6.14, "asymmetry": 0.91, "Vzz_axis": "along c"}}}, "ground_state": {"method": "r²SCAN", "program": "dft", "energy_above_hull_meV_per_atom": 0, "magnetic_order": "none"}, "notes_on_the_results": {"notes": ["The parameters are for atoms at rest. Velocities are for the γ ray of 77.3 keV. The splitting has the sign of eQVzz, for the ground level's tabulated quadrupole moment Q of +547 mb (Stone, IAEA, INDC(NDS)-0833, 2021). A site's number counts its element's sites in the structure's order.", "At Au1 the isomer shift comes out as +5.50 mm/s.", "At Au1, a coarser mesh of k-points changes the quadrupole splitting by 0.12 mm/s.", "So its gradient, in 10²¹ V/m², isn't given as a value: Vzz = −3.86 at right angles to c and η = 0.89.", "At Au2 the isomer shift comes out as +4.65 mm/s.", "At Au2, a coarser mesh of k-points changes the quadrupole splitting by 0.10 mm/s.", "At Au3 the isomer shift comes out as +5.52 mm/s.", "At Au3, a coarser mesh of k-points changes the quadrupole splitting by 0.03 mm/s.", "By Löwdin's projections in the DFT code, Au1's d orbitals hold 9.53 electrons, and dxy + dx²−y² − (dxz + dyz)/2 − dz² is 0.00, with z along the axis of Vzz; Au2's d orbitals hold 9.56 electrons, and dxy + dx²−y² − (dxz + dyz)/2 − dz² is −0.05, with z along the axis of Vzz; Au3's d orbitals hold 9.51 electrons, and dxy + dx²−y² − (dxz + dyz)/2 − dz² is +0.01, with z along the axis of Vzz. These counts move charge from anions to cations, so they compare only between sites with like neighbours, and to about 0.03 electron. A positive imbalance makes Vzz more positive, but uneven p orbitals, which aren't counted, often outweigh it.", "The isomer shift is against a source in Pt, from the density at the nucleus by a straight line that is fitted to the measured shifts of 12 sites. It misses those by nearly a fifth of their range, so the shift isn't given as a value."]}, "run_times": {"this_property": ["r²SCAN single point with electric field gradients (26 atoms, 325 k-points): 3.1 min on 4 vCPUs (Intel Xeon).", "r²SCAN single point with electric field gradients on a coarser k-mesh as a check (26 atoms, 160 k-points): 43 s on 4 vCPUs (Intel Xeon).", "r²SCAN single point (26 atoms, 300 k-points): 53 s on 16 vCPUs (Intel Xeon).", "Together these used 29 vCPU-minutes."]}}